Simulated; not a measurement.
{"formula": "Rb2PbHgO4", "space_group": "C2", "property": "refractive index and optical absorption", "method": {"name": "r²SCAN by independent particles, moved to HSE06's gap, without excitons, local fields, phonons or spin–orbit coupling", "program": "dft", "known_error": "In our tests on 54 crystals with direct gaps over 1.2 eV, it missed the refractive index measured below the gap by 3% on average, while Abbe numbers were about a quarter too high, and absorption near the edge was often only half the measured."}, "notes": ["If p, d or f levels of Pb and Hg form a band edge, spin–orbit coupling mixes them, which can brighten a weak or forbidden transition, though not one that parity forbids, and can shrink the spread between polarisations.", "The onsets share the error of HSE06's gap. In our tests on 150 semiconductors to which it gave 1 to 4 eV, HSE06 missed the measured gap by 0.3 eV on average, and was up to about 1 eV too narrow in ionic ones.", "The remaining notes are on the crystal's structure and ground state.", "The gap in r²SCAN is typically 20 to 30% too narrow, by our tests."], "caution": "Some of these results are doubtful; see the notes after them.", "values": {"refractive_index_at_long_wavelengths": 1.99, "electronic_permittivity": 3.95, "refractive_index_at_589_nm": 2.1, "refractive_index_at_589_nm_by_polarisation": {"at 6° from a": 2.0, "along b": 2.02, "nearly perpendicular to the ab plane": 2.25}, "birefringence_at_long_wavelengths": 0.24, "birefringence_at_589_nm": 0.255, "abbe_number": null, "onset_of_direct_absorption_at_1_per_μm_eV": 2.82, "onset_above_band_gap_eV": 0.43, "onset_of_direct_absorption_at_10_per_μm_eV": 3.34, "direct_absorption_at_589_nm_per_μm": 0, "efficiency_of_an_ideal_solar_cell_0.5_μm_thick_by_direct_absorption_percent": 5.5}, "structure": {"cell": {"a": 8.368, "b": 7.95, "c": 6.21, "beta": 130.17}, "sites": [["Rb", "2a", 0, 0, 0], ["Rb", "2b", 0, 0.2308, 0.5], ["Pb", "2a", 0, 0.5201, 0], ["Hg", "2b", 0, 0.717, 0.5], ["O", "4c", 0.1576, 0.6938, 0.9242], ["O", "4c", 0.2275, 0.4342, 0.3958]], "relaxed_in": "r²SCAN", "starting_structure": "a calculated one from the Alexandria database"}, "ground_state": {"method": "r²SCAN", "program": "dft", "energy_above_hull_meV_per_atom": 35, "magnetic_order": "none"}, "notes_on_the_results": {"notes": ["Every transition is moved up by 0.93 eV, which makes the least direct gap 2.82 eV, as in HSE06. The band gap in HSE06 is 2.39 eV, and without phonons nothing is absorbed between the two.", "The transition across r²SCAN's least direct gap, at Γ, is weak: its Kane energy 2|p|²/m is 0.53 eV, as a mean over polarisations. The first transition at that point whose mean Kane energy is 1 eV or more lies 0.90 eV higher.", "Some polarisation reaches 1 per μm at 2.82 eV, and at 3.14 eV all of them do, a spread of 0.32 eV. The first polarisation lies along b and the last nearly perpendicular to the ab plane, 90° apart.", "Up to 10 eV, the mean ε₂, smoothed by 0.1 eV, has peaks of 3.2 at 4.1 eV, 2.9 at 5.4 eV and 4.4 at 7.9 eV.", "The mean index rises by 0.1170 from 656 to 486 nm, for an Abbe number of 9.4, which doesn't count, since with phonons the crystal would absorb some of that light across its indirect gap.", "Sunlight (AM1.5G) offers 7.6 mA/cm² above the band gap of 2.39 eV, of which a film 500 nm thick on a mirror, with no reflection at its front, absorbs 2.9 by direct transitions. With only the radiative loss of a perfect absorber with that gap, a film's efficiency would be 5.5%. With so indirect a gap a real film also absorbs with a phonon's help, as silicon does, and could be far more efficient."]}, "run_times": {"this_property": ["HSE06 single point with band energies (8 atoms, 5×5×5 k-mesh, bands at 5 k-points): 27 s on 16 vCPUs (Intel Xeon).", "r²SCAN single point with independent-particle optics (8 atoms, 5×5×5 k-mesh, 70 bands, k·p interpolation between the k-points): 34 s on 4 vCPUs (Intel Xeon).", "r²SCAN single point with independent-particle optics (8 atoms, 5×5×5 k-mesh, 1 k-point for the optics, 14 empty bands): 16 s on 4 vCPUs (Intel Xeon).", "Together these used 11 vCPU-minutes."]}}